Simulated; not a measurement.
{"formula": "Nb4MoSe10", "space_group": "R3m", "property": "band gap", "method": {"name": "HSE06, without phonons or spin–orbit coupling", "program": "dft", "known_error": "In our tests HSE06 left no gap in two magnets that are measured to have one of about 1 eV or more."}, "notes": ["The calculation keeps the crystal's symmetry, so it could miss a gap that needs orbitals or charges to order, or atoms to pair.", "Spin–orbit coupling, which is left out, can open a gap in a partly filled 4d or 5d shell.", "An atomic sphere holds only a third to three quarters of a 4d or 5d ion's spin.", "The remaining notes are on the crystal's structure and ground state.", "r²SCAN+rVV10 can give a metal moments that are too large, or that the real one lacks, and can choose the wrong order."], "caution": "Some of these results are doubtful; see the notes after them.", "structure": {"cell": {"a": 3.44, "c": 96.853}, "sites": [["Nb", "3a", 0, 0, 0], ["Nb", "3a", 0, 0, 0.201], ["Nb", "3a", 0, 0, 0.4003], ["Nb", "3a", 0, 0, 0.8006], ["Mo", "3a", 0, 0, 0.6006], ["Se", "3a", 0, 0, 0.0497], ["Se", "3a", 0, 0, 0.0844], ["Se", "3a", 0, 0, 0.2506], ["Se", "3a", 0, 0, 0.2839], ["Se", "3a", 0, 0, 0.45], ["Se", "3a", 0, 0, 0.4847], ["Se", "3a", 0, 0, 0.6494], ["Se", "3a", 0, 0, 0.684], ["Se", "3a", 0, 0, 0.8503], ["Se", "3a", 0, 0, 0.885]], "relaxed_in": "r²SCAN+rVV10", "starting_structure": "a calculated one, made by putting other elements into a structure from the Materials Project or the Crystallography Open Database and relaxing it with the learned potential PET-OMat"}, "values": {"band_gap_eV": 0.0, "sizes_of_the_largest_moments_within_atomic_spheres_μB": {"Nb": 0.6}}, "ground_state": {"method": "r²SCAN+rVV10", "program": "dft", "energy_above_hull_meV_per_atom": 11, "band_gap_eV": 0.0, "magnetic_order": "ferromagnetic", "kind_of_order_is_decided_in_this_method": false}, "notes_on_the_results": {"notes": ["It isn't counted as a half-metal in HSE06: the minority spin has a gap of 0.16 eV, but the Fermi level lies at or beyond its upper edge.", "HSE06's run for the gap ends with other moments than the ground state's: the net moment per formula unit goes from 3.50 to 3.92 μB.", "The remaining notes are on the crystal's structure and ground state.", "The crystal's relaxation moved far from the starting structure.", "The magnetic order is undecided, since the lowest states are too close to rank with confidence."]}, "run_times": {"this_property": ["HSE06 single point with band energies (15 atoms, 64 k-points, bands at 6 k-points, spin-polarised): 3.9 min on 16 vCPUs (AMD EPYC).", "HSE06 single point with band energies (15 atoms, 64 k-points, bands at 6 k-points, spin-polarised): 2.5 min on 32 vCPUs (AMD EPYC).", "PBEsol+U single point, 4 runs (15 atoms, 25 k-points, spin-polarised): 15 to 31 s each on 4 vCPUs (AMD EPYC), summing to 94 s.", "PBEsol+U search for the lowest filling of the orbitals (15 atoms, 25 k-points, spin-polarised, light settings): 4.2 min on 4 vCPUs (AMD EPYC).", "Together these used 2.8 vCPU-hours."]}}